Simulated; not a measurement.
{"formula": "NaTl2PuCl6", "space_group": "P2_1/c", "property": "relaxed structure and formation energy", "method": {"name": "r²SCAN+rVV10", "program": "dft", "known_error": "On compounds of Pa to Cm in our tests, with or without rVV10, it missed over 50 measured formation enthalpies by 0.07 to 0.08 eV per atom and 147 volumes by 2.2% on average."}, "notes": ["A learned potential took the relaxation's first steps, and DFT finished it. No distortion of lower symmetry was looked for, except any that an order of spins or orbitals brings, so the crystal may be unstable against one.", "The values with spin–orbit coupling rest on a further run, with no atom moved and the spins started along c. All the others leave it out. With Pa to Cm we haven't tested the coupling's effect on the formation energy against measurement, and it can differ much between functionals and between programs.", "The hull is built from a list of measured and predicted phases of these elements, in the same method. Most of those were relaxed by a learned potential and then loosely by DFT, which in a few left the potential's cell as it was.", "In our tests the cohesive energies of Th to Cm missed by up to 1 eV per atom.", "Without spin–orbit coupling, which lowers free atoms of Tl, Pb, Bi and Po, the cohesive energy is too high.", "The density takes Pu's mass number as 244.", "A label such as Cl1 counts that element's sites, in the structure's order.", "The formation energy is relative to bcc Na, hcp Tl, distorted δ-Pu (not its usual form, antiferromagnetic in r²SCAN+rVV10, unlike the real metal) and Cl₂ molecules.", "Our list of phases has no other structure of this formula, so none was compared.", "A partly filled 5f shell has several states in r²SCAN, and a calculation can end in one that is up to 0.1 eV per atom above the lowest, with another gap and another ranking of the magnetic orders.", "The moments on plutonium are the spins alone, without the orbital moment, which opposes the spin and is usually as large or larger. The real moments on plutonium, and their order, may be quite different, or they may vanish. With five 5f electrons plutonium's real moment is about 1 μB at most, and with six it is zero, so a larger spin here doesn't mean a larger real moment.", "Plutonium has no stable isotope, so this crystal is radioactive.", "Its gap is called direct or indirect in the zone of the magnetic cell, which is 4 times as large as the crystal's primitive cell and folds its bands. r²SCAN puts the filled 5f levels of plutonium too high and the empty ones too low, so the real gap may be much wider than r²SCAN's, as it was by 1.5 to 2 eV in our tests of three dioxides.", "With spin–orbit coupling a gap in r²SCAN+rVV10 is usually too narrow, so it needn't be nearer the real one than the gap without.", "r²SCAN+rVV10 can choose the wrong magnetic order, or give one to a crystal that really has none."], "caution": "Some of these results are doubtful; see the notes after them.", "values": {"formation_energy_eV_per_atom": -1.917, "energy_above_hull_meV_per_atom": 36, "cohesive_energy_eV_per_atom": 3.66, "band_gap_eV": 1.14, "gap_is_direct": true, "least_direct_gap_eV": 1.14, "density_g_per_cm3": 5.14, "volume_Å3_per_atom": 28.72, "magnetic_order": "antiferromagnetic", "kind_of_order_is_decided_in_this_method": true, "net_moment_μB_per_formula_unit": 0.0, "formation_energy_with_spin_orbit_eV_per_atom": -1.869, "band_gap_with_spin_orbit_eV": 0.91, "dimensions_of_bonding": 3, "is_polar": false, "nearest_neighbours_Å": {"Pu–Cl": 2.7, "Na–Cl": 2.73, "Tl–Cl": 3.15}, "neighbours": {"Na": "6 Cl (2 at 2.73, 2 at 2.75 and 2 at 2.78 Å) [NaCl₆ octahedron, angles 87 to 93°]", "Tl": "8 Cl at 3.15 to 3.60 Å [1 more Cl at 4.13 Å]", "Pu": "6 Cl (2 at 2.70, 2 at 2.71 and 2 at 2.73 Å) [PuCl₆ octahedron]", "Cl1": "1 Pu at 2.71 Å, 1 Na at 2.78 Å and 3 Tl (1 at 3.19, 1 at 3.45 and 1 at 3.51 Å)", "Cl2": "1 Pu at 2.73 Å, 1 Na at 2.75 Å and 3 Tl (1 at 3.19, 1 at 3.45 and 1 at 3.60 Å)", "Cl3": "1 Pu at 2.70 Å, 1 Na at 2.73 Å and 2 Tl at 3.15 and 3.22 Å"}, "lowest_mixture_of_other_formulas": [{"formula": "Tl2PuCl5", "space_group": "Pnma", "share_of_atoms": 0.8, "formation_energy_eV_per_atom": -1.904, "structure_is_from": "Alexandria"}, {"formula": "NaCl", "space_group": "Fm-3m", "share_of_atoms": 0.2, "formation_energy_eV_per_atom": -2.147, "structure_is_from": "the Materials Project"}], "energy_above_that_mixture_meV_per_atom": 36}, "structure": {"cell": {"a": 7.118, "b": 7.7, "c": 12.577, "beta": 123.56}, "sites": [["Na", "2a", 0, 0, 0], ["Tl", "4e", 0.2215, 0.0787, 0.749], ["Pu", "2d", 0.5, 0, 0.5], ["Cl", "4e", 0.1418, 0.1886, 0.4555], ["Cl", "4e", 0.2705, 0.6955, 0.4534], ["Cl", "4e", 0.3484, 0.019, 0.2502]], "relaxed_in": "r²SCAN+rVV10", "before_relaxation": {"source": "a calculated one from the Alexandria database", "space_group": "P2_1/c", "cell": {"a": 7.393, "b": 7.822, "c": 12.917, "beta": 124.35}, "sites": [["Na", "2a", 0, 0, 0], ["Tl", "4e", 0.2286, 0.0683, 0.75], ["Pu", "2d", 0.5, 0, 0.5], ["Cl", "4e", 0.1542, 0.1954, 0.4502], ["Cl", "4e", 0.2643, 0.7075, 0.4523], ["Cl", "4e", 0.3529, 0.0314, 0.2542]]}}, "notes_on_the_results": {"notes": ["Through its 6 Cl, Na shares faces with 2 Tl, edges with 4 Tl, and corners with 2 Tl and 6 Pu. Through its 8 Cl, Tl shares faces with 1 Na and 1 Pu, edges with 2 Na, 4 Tl and 2 Pu, and corners with 1 Na, 6 Tl and 1 Pu. Through its 6 Cl, Pu shares faces with 2 Tl, edges with 4 Tl, and corners with 6 Na and 2 Tl.", "Its band edges weren't searched for again with spin–orbit coupling, so its gap with that may be too wide."]}, "run_times": {"relaxation_and_ground_state": ["The learned potential PET-OMat, first guess at the structure, which DFT may not use (20 atoms): 12 s on 4 vCPUs (AMD EPYC).", "r²SCAN+rVV10 single point, 10 runs (spin-polarised): from 30 s (20 atoms, 18 k-points, light settings) to 6.4 min (80 atoms, 6 k-points, light settings) on 16 vCPUs (Intel Xeon), summing to 15 min.", "r²SCAN+rVV10 single point (20 atoms, 12 k-points, spin-polarised, light settings): 2.0 min on 4 vCPUs (Intel Xeon).", "r²SCAN+rVV10 relaxation, 6 runs (spin-polarised): from 3.2 min (40 atoms, 12 k-points, 2 steps) to 37 min (80 atoms, 6 k-points, 8 steps) on 16 vCPUs, summing to 75 min.", "r²SCAN+rVV10 relaxation, 3 runs (spin-polarised): from 36 min (40 atoms, 12 k-points, 8 steps) to 83 min (40 atoms, 4×4×4 k-mesh, 4 steps) on 32 vCPUs (Intel Xeon), summing to 2.9 h.", "r²SCAN+rVV10 relaxation, with its SCF unconverged, 2 runs (40 atoms, spin-polarised): 9.6 min (12 k-points) and 47 min (4×4×4 k-mesh) on 16 vCPUs (Intel Xeon).", "r²SCAN+rVV10 single point with band energies, 3 runs (80 atoms, spin-polarised): from 30 min (4 k-points, bands at 14 k-points) to 71 min (32 k-points, bands at 28 k-points) on 32 vCPUs (Intel Xeon), summing to 2.7 h.", "r²SCAN+rVV10 single point with band energies, with its SCF unconverged (80 atoms, 4 k-points, bands at 14 k-points, spin-polarised): 18 min on 16 vCPUs (Intel Xeon).", "r²SCAN+rVV10+SOC single point with band energies (80 atoms, 4 k-points, bands at 14 k-points): 2.3 h on 32 vCPUs (Intel Xeon).", "Together these used 296 vCPU-hours."]}}